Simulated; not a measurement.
{"formula": "Tb5Si3B", "space_group": "P6_3/mcm", "property": "plasma frequency and Fermi velocity", "method": {"name": "r²SCAN", "program": "Our DFT code and BoltzTraP2 26.3.1", "known_error": "In our tests on 28 metals, its plasma frequencies missed the measured ones by 13% in the median and were mostly too high, most of all in the magnets Fe and FeSn, at 1.7 and 2.6 times the measured."}, "notes": ["BoltzTraP2 interpolated the bands from 297 irreducible k-points. The sums over the Fermi surface are at 300 K, without spin–orbit coupling. The plasma frequency is Drude's, unscreened. All electrons are taken to have one mean free path λ, which isn't calculated. Correlations that make electrons heavier are left out.", "The remaining notes are on the crystal's structure and ground state.", "Tb is calculated as trivalent, with its 4f electrons held in the core, so their moment and levels are left out. Its PAW file is pslibrary's, regenerated with an added f projector that was set by agreement with VASP."], "structure": {"cell": {"a": 8.579, "c": 6.397}, "sites": [["Tb", "4d", "1/3", "2/3", 0], ["Tb", "6g", 0.2393, 0, 0.25], ["Si", "6g", 0.6005, 0, 0.25], ["B", "2b", 0, 0, 0]], "relaxed_in": "r²SCAN", "starting_structure": "a calculated one from the Materials Project"}, "values": {"plasma_frequency_eV": 2.07, "rms_fermi_velocity_1e5_m_per_s": 2.22, "resistivity_times_mean_free_path_1e-16_ohm_m2": 27.6, "lowest_plasma_frequency_eV": 1.6, "highest_plasma_frequency_eV": 2.77, "resistivity_times_mean_free_path_along_best_axis_1e-16_ohm_m2": 15.0, "resistivity_times_mean_free_path_along_worst_axis_1e-16_ohm_m2": 47.4}, "ground_state": {"method": "r²SCAN", "program": "our DFT code", "energy_above_hull_meV_per_atom": 166, "magnetic_order_without_4f_moments": "none"}, "notes_on_the_results": {"notes": ["The plasma frequency is 1.60 eV in the ab plane and 2.77 along c, with a root mean square of 2.07. On their own k-mesh, these sums have 0.75 states per eV and atom at the Fermi level.", "The resistivity times λ is 47.4 × 10⁻¹⁶ Ω m² in the ab plane and 15.0 along c, with a harmonic mean of 27.6."]}, "run_times": {"this_property": ["Our DFT code, r²SCAN single point with band energies, 7 runs (18 atoms, 150 k-points): from 12 s (bands at 60 k-points) to 30 s (bands at 320 k-points) on 16 vCPUs (AMD EPYC), summing to 2.6 min.", "BoltzTraP2, band interpolation and Boltzmann transport, 4 runs (18 atoms, 9 bands): from 2 s (35 irreducible k-points) to 4 s (297 irreducible k-points) on 4 vCPUs (Intel Xeon), summing to 11 s.", "Together these used 42 vCPU-minutes."]}}